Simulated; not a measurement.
{"formula": "Ag3SeF8", "space_group": "C222", "property": "band gap", "method": {"name": "HSE06, without phonons or spin–orbit coupling", "program": "dft", "known_error": "In our tests HSE06 left no gap in two magnets that are measured to have one of about 1 eV or more."}, "notes": ["The calculation keeps the crystal's symmetry, so it could miss a gap that needs orbitals or charges to order, or atoms to pair.", "The remaining notes are on the crystal's structure and ground state.", "Without a U, r²SCAN can turn an insulating oxide or halide with moments into a metal.", "r²SCAN can give a metal moments that are too large, or that the real one lacks, and can choose the wrong order."], "caution": "The crystal's structure or ground state is in some doubt; see the notes after the results.", "values": {"band_gap_eV": 0.0, "sizes_of_the_largest_moments_within_atomic_spheres_μB": {"Ag": 0.48, "F": 0.13}}, "structure": {"cell": {"a": 5.577, "b": 10.938, "c": 6.91}, "sites": [["Ag", "2a", 0, 0, 0], ["Ag", "4k", 0.25, 0.25, 0.7607], ["Se", "2d", 0, 0, 0.5], ["F", "4g", 0, 0.1954, 0], ["F", "4h", 0, 0.1817, 0.5], ["F", "8l", 0.2373, 0.0118, 0.7028]], "relaxed_in": "r²SCAN", "starting_structure": "a calculated one from the Alexandria database"}, "ground_state": {"method": "r²SCAN", "program": "dft", "energy_above_hull_meV_per_atom": 112, "band_gap_eV": 0.0, "magnetic_order": "antiferromagnetic", "kind_of_order_is_decided_in_this_method": false}, "notes_on_the_results": {"notes": ["The bands touch, cross or nearly do, so any gap is under 0.05 eV.", "The band edges aren't followed once the gap has closed, so how far the bands overlap or have crossed is unknown.", "The remaining notes are on the crystal's structure and ground state.", "The magnetic order is undecided, since the lowest states are too close to rank with confidence.", "The ground state's Fermi level lies about 0.2 eV below a gap of about 2.8 eV, with 2 holes between them for every 24 atoms."]}, "run_times": {"this_property": ["HSE06 single point with band energies, 2 runs (24 atoms, 50 k-points, bands at 7 k-points, spin-polarised): 59 to 74 min each on 32 vCPUs (AMD EPYC).", "PBEsol+U single point, 2 runs (24 atoms, 12 k-points, spin-polarised): 15 to 17 s each on 4 vCPUs (AMD EPYC).", "PBEsol+U search for the lowest filling of the orbitals (24 atoms, 12 k-points, spin-polarised, light settings): 15 s on 4 vCPUs (AMD EPYC).", "Together these used 71 vCPU-hours."]}}